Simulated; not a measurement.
{"film": "amorphous In–Ga–Zn oxide (In:Ga:Zn = 2:1:1)", "defect": "an oxygen vacancy", "method": "Plane-wave PAW DFT in VASP 6.6.1, with the potentials In_d, Ga_d_GW, Zn, O and H, at 450 eV, in a periodic amorphous cell of about 72 metal atoms, made self-consistent at the one k-point (¼, ¼, ¼). Each run begins with a rough one in PBEsol, which in a charged cell gives a BRMIX warning, as it starts from neutral atoms. Every run is a single point at a structure that r²SCAN relaxed in our DFT code, in a cell that a learned potential had quenched. A defect's structure is a minimum from a search about one site. It needn't be the lowest there, nor its charge the stable one. The cell has one defect for about 100 O, and a uniform background cancels any charge. Its O are matched to the perfect film's by the least movement, which also names any vacant site, and a distance from the defect is from the nearest of that site and its H. The O K edge is the absorption of X-rays by one O's 1s electron, in the dipole approximation, as the mean of three polarisations. The cell is made self-consistent, without spin, with a whole 1s electron or half of one taken from that O and from the cell, in the meta-GGA r²SCAN or LAK. With that density held, the empty levels are found at four special k-points. A line's energy is its level, plus the cost in total energy of the whole hole in the same functional, plus one constant for each method, which puts crystalline ZnO's highest peak at 537.6 eV, the median of seven published spectra, which span 1.1 eV. Lines are Gaussians, 1 eV wide at half height, and there are no vibrations or excitations of a second electron. Everything is for 528 to 548 eV. The edge is where the cross-section first reaches 0.25 Mb, the mean energy is weighted by it, and a peak is a maximum that stands out by 3% of the highest. An initial-state shift is the depth of r²SCAN's 1s level with no hole, less the mean in the perfect cell. For that, the levels of the half of the atoms that lie furthest from the defect are aligned with the perfect cell's. The O is the hydroxyl's, or at a vacancy the one within 4 Å whose level the vacancy changes most, up or down. It's compared with the O at the same site of the perfect film. A film's spectrum would be the mean over all its O. The initial-state shifts aren't corrected for the charged defect's periodic images or background. In, Ga and Zn count as bonded to O within 2.65, 2.35 and 2.5 Å, and to H within 2.45, 2.2 and 2.25, and H to O within 1.3.", "film's_making": "The film is modelled by 8 cubic, periodic and stoichiometric cells of 171 atoms, with no surface and no hydrogen of their own. A learned potential cooled each from a melt, at 10 K/ps from 1,900 to 700 K, at no pressure. r²SCAN relaxed the cells to zero pressure, though a cube keeps a shear stress of about 1 GPa, and aged them: it put a vacancy (neutral, and +2) or a proton at each O, or a hydride beside each metal atom, relaxed, undid that and relaxed again, and kept any form that was over 0.04 eV lower with no O–O or metal–metal bond. A wider search can still find lower ones. A sputtered or ALD film isn't made so, and its structure may differ.", "known_errors": "At three sites in r²SCAN with a whole hole, a 3×3×3 mesh in place of the four k-points changed the cross-section by 1% on average, and moved the edge and peaks by at most 0.1 eV, though a faint peak can come or go. No larger cell was tried, and no second code has repeated a spectrum.", "lab_check": "Six measured peaks of crystalline β-Ga₂O₃, In₂O₃ and Mg(OH)₂ were compared with our nearest ones. On the scale that we had fixed beforehand, from the highest peaks of ZnO and MgO, r²SCAN's with a whole hole were 1.0 eV off on average, or 30% of the peaks' spacing, which misses our bar of 15%. That matched different peaks of MgO, so after seeing the spectra we set the scale here on ZnO alone. On it the miss is 0.5 eV (15%) with a whole hole in either functional, which is no fresh test. Half a hole does as well on the oxides, but gives no separate first peak in the hydroxide. The heights weren't checked, and we found no measured spectrum of a film like these or of a defect.", "series": "O K edges: oxygen vacancies in amorphous In–Ga–Zn oxide (In:Ga:Zn = 2:1:1)", "cell": {"name": "cell 2, site 152", "atoms_with_no_defect": "In36 Ga18 Zn18 O99", "side_Å": 13.01, "film's_density_g/cm³": 6.1}, "charge": "+2", "metals_about_the_vacant_site_in_the_perfect_film": "InGa2", "atoms_within_4_Å_of_the_defect_or_described_below,_by_their_numbers_in_this_cell,_xyz_in_Å": "the vacant site: 0.00 0.00 0.00; In 16: -0.82 1.33 1.37; O 124: -2.28 0.41 0.22; O 158: 2.28 1.03 -0.27; Ga 43: -2.11 -1.46 0.00; O 131: -0.78 -2.40 0.89; O 128: -0.11 2.69 -0.41; Ga 49: 1.26 1.89 -1.55; O 114: 0.75 -2.13 -1.93; O 140: 0.25 1.17 -2.89; O 134: -0.79 -0.07 3.05; Zn 69: -0.01 -1.80 2.63; In 30: 3.19 -0.55 0.78; O 79: 0.58 2.43 2.39; O 145: 2.33 0.10 2.59; O 89: -2.34 -1.93 -1.73; O 153: 2.50 -2.49 0.57; In 25: 0.74 -3.49 -0.29; In 3: 1.07 -0.72 -3.39", "O": "atom 114", "is": "the most changed O within 4 Å", "neighbours_(and_how_many_O_each_metal_has)": "In at 2.06 Å (5 O), In at 2.13 Å (6 O), In at 2.15 Å (5 O)", "from_the_defect_Å": 2.97, "in_the_perfect_film": "Ga at 1.97 Å (4 O), In at 2.19 Å (5 O), In at 2.24 Å (6 O), In at 2.34 Å (6 O)", "moved_from_there_Å": 0.26, "initial-state_shift_in_r²SCAN_eV": -0.87, "of_which_the_change_from_the_perfect_film_eV": -1.05, "absorption_in_the_perfect_film": {"cross-section_in_Mb_at_every_0.5_eV_from_528_eV": {"r²SCAN, whole hole": "0.00 0.00 0.00 0.00 0.00 0.02 0.09 0.24 0.42 0.61 0.78 0.95 1.03 0.79 0.56 0.61 0.73 0.81 0.97 1.02 0.89 0.81 0.72 0.62 0.53 0.45 0.38 0.32 0.31 0.30 0.29 0.31 0.37 0.43 0.42 0.37 0.32 0.29 0.27 0.25 0.26", "r²SCAN, half a hole": "0.00 0.00 0.00 0.00 0.01 0.04 0.12 0.26 0.45 0.64 0.80 1.00 1.00 0.79 0.68 0.68 0.69 0.80 1.03 1.21 1.27 1.18 1.00 0.84 0.73 0.62 0.49 0.43 0.40 0.36 0.34 0.38 0.47 0.52 0.48 0.42 0.37 0.33 0.30 0.30 0.31", "LAK, whole hole": "0.00 0.00 0.00 0.00 0.00 0.03 0.12 0.27 0.42 0.58 0.74 0.89 0.97 0.77 0.57 0.61 0.73 0.80 0.93 0.97 0.84 0.77 0.70 0.60 0.51 0.44 0.38 0.32 0.30 0.30 0.30 0.33 0.39 0.44 0.41 0.35 0.31 0.28 0.26 0.25 0.26"}, "peaks_in_eV_(and_Mb)": {"r²SCAN, whole hole": "533.9 (1.04), 537.3 (1.03), 544.7 (0.43)", "r²SCAN, half a hole": "533.7 (1.04), 537.9 (1.27), 544.5 (0.52)", "LAK, whole hole": "533.9 (0.97), 537.3 (0.98), 544.5 (0.44)"}, "edge_eV": {"r²SCAN, whole hole": 531.54, "r²SCAN, half a hole": 531.47, "LAK, whole hole": 531.43}, "mean_energy_eV": {"r²SCAN, whole hole": 538.2, "r²SCAN, half a hole": 538.43, "LAK, whole hole": 538.2}}, "absorption_with_the_defect": {"cross-section_in_Mb_at_every_0.5_eV_from_528_eV": {"r²SCAN, whole hole": "0.00 0.00 0.00 0.01 0.03 0.10 0.22 0.38 0.58 0.75 0.89 0.86 0.73 0.70 0.65 0.56 0.58 0.66 0.75 0.90 0.93 0.77 0.59 0.47 0.39 0.33 0.31 0.31 0.31 0.32 0.37 0.41 0.41 0.40 0.39 0.36 0.34 0.33 0.33 0.33 0.33", "r²SCAN, half a hole": "0.00 0.00 0.01 0.03 0.07 0.13 0.23 0.38 0.53 0.73 0.90 0.89 0.87 0.85 0.71 0.62 0.66 0.73 0.89 1.10 1.17 1.02 0.81 0.66 0.53 0.44 0.42 0.40 0.38 0.41 0.46 0.47 0.45 0.45 0.43 0.40 0.38 0.37 0.38 0.37 0.37", "LAK, whole hole": "0.00 0.00 0.00 0.01 0.04 0.12 0.25 0.39 0.57 0.73 0.88 0.87 0.76 0.70 0.64 0.56 0.56 0.64 0.72 0.85 0.87 0.73 0.56 0.45 0.37 0.32 0.29 0.31 0.32 0.34 0.39 0.42 0.42 0.40 0.37 0.35 0.32 0.32 0.31 0.31 0.32"}, "peaks_in_eV_(and_Mb)": {"r²SCAN, whole hole": "533.1 (0.90), 537.8 (0.94), 543.8 (0.41)", "r²SCAN, half a hole": "533.2 (0.91), 537.9 (1.18), 543.4 (0.47)", "LAK, whole hole": "533.2 (0.90), 537.8 (0.88), 543.8 (0.42)"}, "edge_eV": {"r²SCAN, whole hole": 531.1, "r²SCAN, half a hole": 531.08, "LAK, whole hole": 531.0}, "mean_energy_eV": {"r²SCAN, whole hole": 538.15, "r²SCAN, half a hole": 538.31, "LAK, whole hole": 538.1}}, "change_from_the_perfect_film_eV": {"edge": {"r²SCAN, whole hole": -0.44, "r²SCAN, half a hole": -0.38, "LAK, whole hole": -0.42}, "mean energy": {"r²SCAN, whole hole": -0.05, "r²SCAN, half a hole": -0.11, "LAK, whole hole": -0.1}}, "run_times": ["r²SCAN ground state, with core levels and field gradients, in VASP, 2 runs (170 to 171 atoms): 487 to 616 s each on 16 vCPUs (AMD EPYC).", "r²SCAN single point with a core hole, and its absorption at that density, in VASP, 2 runs (170 to 171 atoms): 1,845 to 2,280 s each on 16 vCPUs (AMD EPYC, Intel Xeon).", "r²SCAN single point with half a core hole, and its absorption at that density, in VASP, 2 runs (170 to 171 atoms): 2,176 to 2,794 s each on 16 vCPUs (Intel Xeon).", "LAK single point with a core hole, and its absorption at that density, in VASP, 2 runs (170 to 171 atoms): 2,240 to 2,253 s each on 16 vCPUs (AMD EPYC, Intel Xeon).", "LAK ground state, with core levels and field gradients, in VASP, 2 runs (170 to 171 atoms): 506 to 765 s each on 16 vCPUs (AMD EPYC, Intel Xeon)."]}